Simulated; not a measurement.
{"material": "Fe₂P on 6H-SiC(0001)", "family": "contacts to silicon carbide", "design": {"semiconductor": "6H-SiC", "face": "(0001)", "contact": "Fe2P"}, "method": "Our DFT code. The contact is strained by up to 7% to fit the semiconductor's face, in up to eight orientations. For each, the learned potential PET-MAD searches where the two crystals end and how their outer atoms lie. Cells are ranked by its interface energy plus its energy for straining 1 nm of the contact. The lowest four, of those within 0.4 J/m² of the lowest, are relaxed in r²SCAN with PAW at 480 eV. Each alternates semiconductor and contact, with no vacuum and two interfaces, which are searched separately. Unless the face is polar, its barrier is the mean of the two. The electrostatic potential in the semiconductor's middle places the bulk's HSE06 band edges against r²SCAN's Fermi level, and the result is the mean over the cells. A cell's k-mesh is shifted to leave out the zone's centre and its other high-symmetry points, so that r²SCAN's narrow gap holds the Fermi level back less. VASP supplied the edges' small steps from the k-mesh to the true extrema, and the valence edge's rise by spin–orbit coupling.", "check_against_measurements": {"summary": "This method failed its comparison with measurements on such contacts. Against 8 published barriers of cleanly laid or reacted contacts on bare 6H-SiC, it was 0.39 eV off (root mean square), and 0.18 eV too high on average. Seven more, on oxygen-covered 3C-SiC, were 0.71 eV too low. Over all 15, the difference between two contacts was 0.51 eV off, which is worse than the 0.41 eV of predicting none, and had the right sign in only 12 of 23 pairs that differ by 0.2 eV or more. Most compounds, and interface energies, are unchecked. The calculated gaps are 0.11 to 0.14 eV under the measured ones in Hara's thesis (Kyoto University). So these values are this method's, and aren't known to be a real contact's.", "properties": {}}, "no_result": "1 of its 1 cells gave no result, as their electrons didn't reach self-consistency, their distances or energies were impossible, or their runs were lost.", "run_times": ["structure search with the learned potential PET-MAD, 2 runs (118 to 207 atoms): 594 to 1,176 s each on 16 vCPUs (AMD EPYC)."]}